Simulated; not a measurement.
{"formula": "Sc7Ni3", "space_group": "P6_3mc", "property": "relaxed structure and formation energy", "method": {"name": "r²SCAN", "program": "dft", "known_error": "On alloys and other crystals with few anions or none in our tests, it missed measured formation enthalpies by 0.05 eV per atom and volumes by 1.5% on average. Its competing phases and elements may have used any of our builds. Put on one zero, their energies agreed within 0.13 meV per atom in nine of ten, but about one magnetic run in fifty ended in another state."}, "notes": ["A learned potential took the relaxation's first steps, and DFT finished it. No distortion of lower symmetry was looked for, except any that an order of spins or orbitals brings, so the crystal may be unstable against one.", "The hull is built from a list of measured and predicted phases of these elements, in the same method. Most of those were relaxed by a learned potential and then loosely by DFT, which in a few left the potential's cell as it was.", "In our tests the cohesive energies of 22 transition metals missed by 0.4 eV per atom on average, and a compound carries its elements' errors in proportion.", "The states at the Fermi level are averaged over about 0.1 eV.", "A label such as Sc1 counts that element's sites, in the structure's order.", "The formation energy is relative to hcp Sc (ferromagnetic in r²SCAN, unlike the real metal; the moments lower that metal by about 40 meV per Sc atom) and ferromagnetic fcc Ni.", "Our list of phases has no other structure of this formula, so none was compared.", "r²SCAN can give a metal moments that are too large, or that the real one lacks, and can choose the wrong order."], "values": {"formation_energy_eV_per_atom": -0.261, "energy_above_hull_meV_per_atom": 44, "cohesive_energy_eV_per_atom": 4.48, "band_gap_eV": 0.0, "states_at_fermi_level_per_eV_per_atom": 1.29, "unenhanced_sommerfeld_coefficient_mJ_per_K2_per_mol_of_atoms": 3.04, "density_g_per_cm3": 4.09, "volume_Å3_per_atom": 19.94, "magnetic_order": "ferromagnetic", "kind_of_order_is_decided_in_this_method": true, "net_moment_μB_per_formula_unit": 2.59, "dimensions_of_bonding": 3, "is_polar": true, "nearest_neighbours_Å": {"Sc–Ni": 2.58}, "neighbours": {"Sc1": "3 Ni at 2.60 Å and 12 Sc at 3.20 to 3.51 Å", "Sc2": "3 Ni (1 at 2.62 and 2 at 2.64 Å) and 11 Sc at 3.34 to 3.47 Å [1 more Ni at 3.43 Å]", "Sc3": "4 Ni (2 at 2.58 and 2 at 3.16 Å, the nearest two 97° apart) and 11 Sc at 3.11 to 3.51 Å", "Ni": "8 Sc (6 at 2.58 to 2.64 and 2 at 3.16 Å)"}, "shortest_distances_of_other_pairs_Å": {"Ni–Ni": 3.85}, "lowest_mixture_of_other_formulas": [{"formula": "Sc2Ni", "space_group": "Pnma", "share_of_atoms": 0.6, "formation_energy_eV_per_atom": -0.337, "structure_is_by_analogy": true}, {"formula": "Sc3Ni", "space_group": "Pnma", "share_of_atoms": 0.4, "formation_energy_eV_per_atom": -0.257, "structure_is_by_analogy": true}], "energy_above_that_mixture_meV_per_atom": 44}, "structure": {"cell": {"a": 8.977, "c": 5.715}, "sites": [["Sc", "2b", "1/3", "2/3", 0], ["Sc", "6c", 0.1268, 0.8732, 0.1901], ["Sc", "6c", 0.4608, 0.5392, 0.5064], ["Ni", "6c", 0.1902, 0.8098, 0.7655]], "relaxed_in": "r²SCAN", "before_relaxation": {"source": "a calculated one from the Alexandria database", "space_group": "P6_3mc", "cell": {"a": 8.989, "c": 5.736}, "sites": [["Sc", "2b", "1/3", "2/3", 0], ["Sc", "6c", 0.1261, 0.8739, 0.1946], ["Sc", "6c", 0.4604, 0.5396, 0.5004], ["Ni", "6c", 0.1906, 0.8094, 0.7655]]}}, "notes_on_the_results": {"notes": ["The relaxed crystal is itself among the listed phases, one from Alexandria."]}, "run_times": {"relaxation_and_ground_state": ["The learned potential PET-OMat, first guess at the structure, which DFT may not use (20 atoms): 12 s on 4 vCPUs (AMD EPYC).", "r²SCAN single point, 4 runs (20 atoms): from 26 s (96 k-points, light settings) to 56 s (96 k-points, spin-polarised, light settings) on 4 vCPUs (AMD EPYC), summing to 3.0 min.", "r²SCAN single point, 7 runs (20 atoms, spin-polarised): from 24 s (96 k-points, light settings) to 89 s (324 k-points) on 16 vCPUs (AMD EPYC), summing to 5.5 min.", "r²SCAN relaxation, 2 runs (20 atoms, spin-polarised, 5 steps): 73 s (175 k-points) and 2.4 min (324 k-points) on 16 vCPUs (AMD EPYC).", "r²SCAN single point with band energies (20 atoms, 324 k-points, bands at 78 k-points, spin-polarised): 1.7 min on 16 vCPUs (AMD EPYC).", "Together these used 3.1 vCPU-hours."]}}